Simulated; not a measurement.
{"film": "amorphous In₂O₃", "guest": "Pb", "method": "Plane-wave PAW DFT in our DFT code, at Γ, in fixed periodic cells with one added atom of the guest. Many starts were proposed by a learned potential, and r²SCAN found every structure here, with a cutoff of 330 eV, coarse grids and a held total spin. Energies are single points at those structures, with a free spin and the program's search for lower electronic states, in r²SCAN, r²SCAN+rVV10 and PBEsol at 570 eV, and in HSE06 and DD-PBE0 at 510 eV. (The cutoffs are smooth, and the program's warnings quote their upper ends, 10% higher.) Another method may prefer another site, spin or path than r²SCAN's. DD-PBE0 is PBE0 with 1/ε∞ of exact exchange, here 0.23. A full shell with a wide gap was tested for a magnetic state only in r²SCAN. There is no spin–orbit coupling, and no thermal or zero-point term. A cell's highest filled and lowest empty Kohn–Sham levels are given where they lie at the guest, shifted for its images, which can put them outside the gap.", "cells": "The film is modelled by 6 periodic cells, with no surface, which were chosen from 8 for a low energy and a wide gap. First the learned potential PET-MAD-S 1.6 quenched them from the melt at a median rate of about 60 K/ps, with springs to keep hot anions from pairing. r²SCAN, in an earlier build of our DFT code, then aged each by keeping whichever of over 100 local disturbances lowered it, and r²SCAN+rVV10 relaxed it to zero stress. This record uses 2 of them.", "check_against_measurements": "We found no measured energy of solution or charge level to check these against. Ten ions' bonds in silica, two silicate glasses and As₂Se₃ were a mean of 3.7% from those in X-ray absorption, and mostly too long, which missed our mark of 3%. The measured ions have compensating charges nearby, which these lack, and six are in a glass of another composition.", "known_errors": "Cells scatter by a median 0.14 eV, and in 10 trials another seed's first search moved the stablest energy by a mean of 0.15 eV (each about 6% of a typical one), and at worst by 0.65 eV. In cells four times as large, 9 energies at charge +1 moved by a mean of 0.02 eV (about 1%), 16 at +2 by 0.10 eV (2%), and 10 at higher charges by 0.25 eV (5%), and at worst by 0.53 eV. About a tenth of charged sites have a potential that is centred away from the guest, and can be further off. VASP's r²SCAN, at the same structures, differed from 21 energies of solution by a mean of 0.04 eV (1.5%). A search twice as hard found a site over 0.1 eV lower for 16 of 81 charges, and ended that much higher for 3. Real films have rarer and deeper sites, and other defects, than a few small cells do, and their density may differ.", "film_alone": {"atoms_in_a_cell": {"In": 42, "O": 63}, "density_g_per_cm3": 7.13, "r²SCAN_permittivity_at_Γ_as_a_median_of_three_cells": {"static": 15.25, "optical": 4.4}, "gap_at_Γ_eV": {"r²SCAN": 1.14, "r²SCAN+rVV10": 1.1, "PBEsol": 0.56, "HSE06": 2.1, "DD-PBE0": 2.64}}, "definitions": "An energy of solution is that of moving one atom from its own crystal (fcc Pb, relaxed in each semilocal method on a dense mesh), or from the vacuum, to the lowest site found in a cell. Any electrons go to or from the middle of that method's gap. A real contact sets another Fermi level, and each eV higher adds the charge × 1 eV, so a negative energy needn't mean that the metal dissolves. A charge is the whole cell's, and needn't be the guest's oxidation state. Its images are corrected by Kumagai and Oba's scheme. Charges from 0 to +4 were tried. A learned potential relaxed over 100 starts in a cell, in its voids and its bonds, and at each charge r²SCAN relaxed the lowest few and some others. In cell 1 r²SCAN also started from low sites found there for Sr, Mg and Zn. In cell 2 r²SCAN also started from low sites found there for Ca, Ag and Ba. The guest replaces no atom, so a slow reaction with the film could end lower. A charge has values only if r²SCAN leaves no loose electron, hole or spin in the film in at least half of the cells, though the film's own bonds may take up or give a pair of electrons. A level under 0 or over the gap lies in a band. Two of the film's atoms count as bonded up to 0.33 Å over their covalent radii's sum, unless both are Si, Ge, B or P and they share two or more N, O or C neighbours. A bond is listed as broken or made only if their distance also changes by over 0.5 Å, and a metal's contacts with metals, Si or Ge aren't listed.", "stablest_charge_at_mid-gap": {"r²SCAN": "+2", "r²SCAN+rVV10": "+2", "PBEsol": "+2", "HSE06": "+4", "DD-PBE0": "+4"}, "its_mean_energy_of_solution_eV": {"from_its_crystal": {"r²SCAN": -2.05, "r²SCAN+rVV10": -2.41, "PBEsol": -2.74}, "from_the_free_atom": {"r²SCAN": -4.86, "r²SCAN+rVV10": -5.51, "PBEsol": -6.08, "HSE06": -4.91, "DD-PBE0": -4.94}}, "references'_moments_μB": {"the_free_atom": 2.0}, "mean_charge_levels_over_the_valence_edge_eV": {"r²SCAN": {"+4/+2": 0.26}, "r²SCAN+rVV10": {"+4/+2": 0.23}, "PBEsol": {"+4/+2": -0.1}, "HSE06": {"+4/+2": 1.09}, "DD-PBE0": {"+4/+2": 1.36}}, "methods_agree_on": {"the_stablest_charge": false, "the_sign_from_its_crystal": true, "the_sign_from_the_free_atom": true}, "by_charge": {"+2": {"mean_from_its_crystal_eV": {"r²SCAN": -2.05, "r²SCAN+rVV10": -2.41, "PBEsol": -2.74}, "mean_from_the_free_atom_eV": {"r²SCAN": -4.86, "r²SCAN+rVV10": -5.51, "PBEsol": -6.08, "HSE06": -4.84, "DD-PBE0": -4.86}, "r²SCAN_lowest_sites": {"cell 1": {"from_its_crystal_eV": -1.03, "charge_correction_in_that_eV": 0.34, "film's_bonds_changed": {"broken": {"In–O": 15}, "made": {"In–O": 11}}, "neighbours_Å": "O 2.19, O 2.31, O 2.37, O 2.39, O 2.47, O 2.55", "guest's_Bader_charge_e": 1.77, "cell's_moment_μB": 0, "lowest_empty_level": {"over_the_film's_valence_edge_eV": 1.49, "share_on_the_guest": 0.17}, "atoms_within_3.6_Å_of_the_guest_xyz": "O 0.83 1.96 0.51; O -1.01 1.20 -1.69; O 1.01 -1.38 -1.64; O -1.45 -1.88 -0.19; O -2.29 0.71 0.62; O -0.56 -0.69 2.39; O 1.96 -1.28 1.47; In -1.31 -2.55 1.78; In 2.74 2.02 -0.52; In -0.57 -2.90 -1.83; In -2.17 0.50 2.70; In -2.52 2.42 -0.68"}, "cell 2": {"from_its_crystal_eV": -3.06, "charge_correction_in_that_eV": 0.36, "film's_bonds_changed": {"broken": {"In–O": 18}, "made": {"In–O": 20}}, "neighbours_Å": "O 2.21, O 2.32, O 2.45, O 2.47, O 2.50", "guest's_Bader_charge_e": 1.53, "cell's_moment_μB": 0, "highest_filled_level": {"over_the_film's_valence_edge_eV": -0.15, "share_on_the_guest": 0.16}, "atoms_within_3.6_Å_of_the_guest_xyz": "O -0.73 1.04 1.82; O 1.93 0.76 1.04; O -0.21 1.80 -1.65; O 1.71 -0.76 -1.60; O -0.46 -1.66 1.81; O -1.12 -2.41 -1.03; O -3.10 -0.28 0.67; In 0.62 -2.32 -2.30; In -2.13 -0.51 2.55; In 1.21 0.82 -3.05; In 1.04 1.57 2.89; In -2.99 -1.58 -0.94; O -0.56 -0.36 -3.50"}}}, "+4": {"mean_from_its_crystal_eV": {"r²SCAN+rVV10": -1.77, "PBEsol": -1.97}, "mean_from_the_free_atom_eV": {"r²SCAN": -4.23, "r²SCAN+rVV10": -4.87, "PBEsol": -5.32, "HSE06": -4.91, "DD-PBE0": -4.94}, "r²SCAN_lowest_sites": {"cell 1": {"charge_correction_in_that_eV": 1.38, "film's_bonds_changed": {"broken": {"In–O": 14}, "made": {"In–O": 10}}, "neighbours_Å": "O 2.10, O 2.16, O 2.27, O 2.29, O 2.30, O 2.32", "guest's_Bader_charge_e": 2.11, "cell's_moment_μB": 0, "atoms_within_3.6_Å_of_the_guest_xyz": "O 1.00 1.78 0.50; O 1.13 -1.22 -1.37; O -0.80 1.20 -1.75; O -2.10 0.71 0.55; O -1.28 -1.89 -0.20; O -0.34 -0.67 2.19; O 2.21 -1.35 1.43; In 1.00 -0.15 -3.19; In -2.00 0.44 2.64; In -1.15 -2.60 1.78; In -0.37 -2.87 -1.88; In -2.36 2.42 -0.79; In -3.30 -1.18 -0.14; In 2.92 1.93 -0.59; O -0.92 -1.28 -3.22"}, "cell 2": {"from_its_crystal_eV": -2.31, "charge_correction_in_that_eV": 1.41, "film's_bonds_changed": {"broken": {"In–O": 21}, "made": {"In–O": 21}}, "neighbours_Å": "O 2.10, O 2.19, O 2.21, O 2.21, O 2.27, O 2.39", "guest's_Bader_charge_e": 2.13, "cell's_moment_μB": 0, "atoms_within_3.6_Å_of_the_guest_xyz": "O -0.84 1.12 1.57; O -0.99 -1.78 -0.80; O 1.82 0.75 1.00; O 1.45 -0.72 -1.51; O -0.38 1.59 -1.57; O -0.44 -1.47 1.83; In 0.52 -2.42 -2.19; O -3.25 -0.30 0.64; In 1.05 0.79 -3.11; In 0.90 1.60 2.83; In -2.27 -0.50 2.49; In -0.66 -3.31 0.85; O 2.61 1.61 -1.67"}}}}, "charges_with_no_value": {"0": "In r²SCAN an electron lies in the film, away from the guest, in most or all of the cells.", "+1": "In r²SCAN an electron lies in the film, away from the guest, in most or all of the cells.", "+3": "In r²SCAN an electron lies in the film, away from the guest, in most or all of the cells."}, "doubts": ["Some of these results are doubtful; see the notes after them."], "notes_on_the_results": {"doubts": ["At charge +2 in cell 1, the program questions the state or energy in HSE06 and DD-PBE0 (gap_may_close).", "At charge +2 in cell 2, the charge may only just stay at the guest, as it didn't in the search's first look, which can have been at another site."]}, "run_times": ["the guest's starting places, by geometry alone, 2 runs: 6 to 7 s each on 4 vCPUs (AMD EPYC 9755).", "relaxations with a learned potential, and not DFT, 20 runs (106 atoms): 5 to 27 s each on one shared H100.", "relaxations at each charge, in r²SCAN at the searches' cutoff, in our DFT code, 2 runs (106 atoms): 54 s each on one H100.", "relaxations at each charge, in r²SCAN at the searches' cutoff, in our DFT code, 7 runs (106 atoms): 201 to 366 s each on 4 vCPUs (AMD EPYC 9755).", "relaxations of the film with the guest taken out, in r²SCAN at the searches' cutoff, in our DFT code, 4 runs (105 atoms): 355 to 474 s each on 4 vCPUs (AMD EPYC 9755).", "single points in r²SCAN, with the search for lower states, in our DFT code, 4 runs (105 atoms): 52 to 239 s each on 8 vCPUs (AMD EPYC 9755).", "single points in r²SCAN, then r²SCAN+rVV10, then PBEsol, with the search for lower states, in our DFT code, 8 runs (105 to 106 atoms): 98 to 448 s each on 8 vCPUs (AMD EPYC, AMD EPYC 9755).", "single points in HSE06, then DD-PBE0, with the search for lower states, in our DFT code, 2 runs (105 atoms): 24 to 28 s each on one H200.", "single points in HSE06, then DD-PBE0, with the search for lower states, in our DFT code, 6 runs (106 atoms): 22 to 54 s each on one H100.", "the free atom in r²SCAN, in our DFT code (1 atoms): 520 s on 8 vCPUs (AMD EPYC).", "the free atom in r²SCAN+rVV10, in our DFT code (1 atoms): 533 s on 8 vCPUs (AMD EPYC).", "the free atom in PBEsol, in our DFT code (1 atoms): 472 s on 8 vCPUs (AMD EPYC).", "the free atom in HSE06, in our DFT code (1 atoms): 110 s on 8 vCPUs (AMD EPYC).", "the free atom in DD-PBE0, in our DFT code (1 atoms): 139 s on 8 vCPUs (AMD EPYC 9755).", "the guest's own crystal, relaxed in r²SCAN, in our DFT code (1 atoms): 16 s on 8 vCPUs (AMD EPYC).", "the guest's own crystal, relaxed in r²SCAN+rVV10, in our DFT code (1 atoms): 16 s on 8 vCPUs (AMD EPYC).", "the guest's own crystal, relaxed in PBEsol, in our DFT code (1 atoms): 12 s on 8 vCPUs (AMD EPYC)."]}